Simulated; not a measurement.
{"formula": "Sn3SbTe2", "space_group": "I4mm", "property": "Bader charges", "method": {"name": "r²SCAN+rVV10, with Bader's analysis of the density", "program": "our DFT code", "known_error": "In our tests on over 100 crystals, our DFT code's and VASP's mean charges of an element differed by 0.01 e in the median, and by about 0.3 e at most, in perchlorates, where our DFT code's match a calculation with all the electrons."}, "notes": ["Sites are numbered by element in the order of the structure's list, and are given only where an element's atoms differ by 0.05 e or more.", "A Bader charge is not an oxidation state: in a salt it's usually smaller, and in an alloy it also counts how the atoms share the space.", "Our own script averages the atoms' charges, and gives any maximum of the density on a bond between two like atoms of a non-metal or metalloid to those atoms.", "Electrons between the atoms, as in an electride, count as an atom's unless the density has a maximum there.", "The values leave out spin–orbit coupling."], "structure": {"cell": {"a": 4.39, "c": 19.048}, "sites": [["Sn", "2a", 0, 0, 0], ["Sn", "2a", 0, 0, 0.3256], ["Sn", "2a", 0, 0, 0.6612], ["Sb", "2a", 0, 0, 0.1675], ["Te", "2a", 0, 0, 0.5023], ["Te", "2a", 0, 0, 0.8364]], "relaxed_in": "r²SCAN+rVV10", "starting_structure": "a calculated one from the Alexandria database"}, "values": {"mean_charges_e": {"Sn": 0.57, "Sb": -0.41, "Te": -0.64}, "charges_of_unlike_sites_e": {"Sn1": 0.64, "Sn2": 0.6, "Sn3": 0.45}, "mean_basin_volumes_Å3": {"Sn": 25.8, "Sb": 33.7, "Te": 36.2}}, "ground_state": {"method": "r²SCAN+rVV10", "program": "our DFT code", "energy_above_hull_meV_per_atom": 23, "magnetic_order": "none"}, "run_times": {"this_property": ["Our DFT code, r²SCAN+rVV10 single point with Bader charges (6 atoms, 512 k-points): 29 s on 4 vCPUs (AMD EPYC)."]}}